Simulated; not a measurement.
{"material": "amorphous Si₀.₈In₀.₂O₁.₁₆N₀.₅ on 4H-SiC", "family": "amorphous insulators on GaN and silicon carbide", "design": {"channel": "4H-SiC", "host": "Si", "guest": "In", "share": 0.2, "nitrogen": 0.3}, "what": "one periodic stack of amorphous Si₀.₈In₀.₂O₁.₁₆N₀.₅ and 4H-SiC(0001), with two interfaces", "formula": "In9C120H24N25O58Si155", "method": "Quenched from the melt with the learned potential PET-MAD, and partly relaxed in r²SCAN with the channel's inner planes held. The barriers use this stack's line-up, HSE06 edges for the channel, and dielectric-dependent PBE0 edges for the vibrating glass. The channel is two mirrored halves, whose backs are capped with hydrogen and face each other across a gap.", "check_against_measurements": {"summary": "Barriers for holes were compared with 18 photoemission values from three groups, mostly of simple oxides on GaN. A change of insulator within one group's values was 0.63 eV off, against 1.03 eV for predicting no change, but among the metal oxides alone it was hardly better than predicting no change. Barriers for electrons failed the same check (1.6 eV off, no better than no change), and oxynitrides, the interface's own dipole and the other properties are unchecked.", "properties": {"barrier for holes": {"bar": "missed, with an error in a change of 0.63 eV, where 0.5 was allowed and predicting no change gives 1.03", "least_change_taken_as_resolved": "0.65 eV"}}, "failed": {"barrier for electrons": "an error in a change of 1.63 eV, against a bar of 0.50 and 1.60 for predicting no change"}}, "known_limit": "Against 12 measured cases on GaN and SiC, ten of this method's conduction edges were within about 0.8 eV, as often high as low. MgO's was about 3 eV too low, and that of an oxide of Al and Ti 1.5 eV too high. So a change in the barrier for electrons between insulators was no better than predicting none.", "caveats": ["By our own rule, a cell is partly crystallised if its cations' strongest Bragg peak is over half a perfect crystal's. Glassy ones have 0.15 to 0.4 of it, and some lie between.", "The hybrid's gaps of these glasses can miss those of real films by about 2 eV either way. Silica's is 9.9 eV against a measured 8.9 (Afanas'ev and Stesmans, 2000), and MgO's barriers on GaN are 2.3 eV for holes and 0.1 for electrons, against a measured 1.2 and 2.8 (Supardan and colleagues, 2019)."], "against_photoemission": "This very pair wasn't compared. In the check's SiO₂ on 4H-SiC, the insulator's conduction edge over the channel's valence edge is 0.13 eV above one group's measured value, and the barrier for holes is 0.88 eV above one group's measured value. Nitrogen moves the valence edge, and this design may miss by another amount.", "quench_ps": 13.8, "partly_crystallised": false, "strongest_bragg_peak_of_the_cations": 0.25, "barriers_ev": {"electrons": 1.2, "holes": 0.917}, "r2scan_gap_at_one_k_point_ev": 1.875, "largest_force_left_ev_angstrom": 0.059, "structure_from_learned_potential": {"lattice_angstrom": [[9.228, 5.328, 0.0], [-9.228, 5.328, 0.0], [0.0, 0.0, 46.483]], "sites_fractional": [["Si", 0.9986, 0.5033, 0.5898], ["Si", 0.174, 0.8429, 0.5922], ["Si", 0.0001, 0.0036, 0.5905], ["Si", 0.1632, 0.3323, 0.5879], ["Si", 0.3299, 0.6651, 0.5887], ["Si", 0.3301, 0.1679, 0.588], ["Si", 0.4966, 0.4987, 0.5889], ["Si", 0.6566, 0.827, 0.5948], ["Si", 0.5017, 0.0073, 0.5913], ["Si", 0.6679, 0.3375, 0.5875], ["Si", 0.8403, 0.6766, 0.5907], ["Si", 0.8323, 0.1732, 0.5891], ["C", 0.1655, 0.6704, 0.5775], ["C", 0.336, 0.0033, 0.576], ["C", 0.1626, 0.1665, 0.5745], ["C", 0.3315, 0.4993, 0.575], ["C", 0.4993, 0.8354, 0.5779], ["C", 0.5003, 0.3352, 0.5758], ["C", 0.6669, 0.6687, 0.5781], ["C", 0.8271, 0.9983, 0.5797], ["C", 0.6664, 0.17, 0.5752], ["C", 0.8343, 0.5064, 0.5761], ["C", 0.0046, 0.8394, 0.5764], ["C", 0.9998, 0.3377, 0.5754], ["Si", 0.1662, 0.6676, 0.536], ["Si", 0.3334, 0.9998, 0.5357], ["Si", 0.1654, 0.1657, 0.5348], ["Si", 0.3329, 0.4996, 0.5349], ["Si", 0.5007, 0.8342, 0.5364], ["Si", 0.5001, 0.3337, 0.535], ["Si", 0.667, 0.6679, 0.5363], ["Si", 0.8313, 0.9986, 0.5367], ["Si", 0.6662, 0.1668, 0.5351], ["Si", 0.8338, 0.5017, 0.5353], ["Si", 0.0015, 0.8348, 0.5359], ["Si", 0.9999, 0.3342, 0.5351], ["C", 0.1667, 0.5, 0.522], ["C", 0.3333, 0.8333, 0.522], ["C", 0.1667, 1.0, 0.522], ["C", 0.3333, 0.3333, 0.522], ["C", 0.5, 0.6667, 0.522], ["C", 0.5, 0.1667, 0.522], ["C", 0.6667, 0.5, 0.522], ["C", 0.8333, 0.8333, 0.522], ["C", 0.6667, 1.0, 0.522], ["C", 0.8333, 0.3333, 0.522], ["C", 0.0, 0.6667, 0.522], ["C", 0.0, 0.1667, 0.522], ["Si", 0.1667, 0.5, 0.4812], ["Si", 0.3333, 0.8333, 0.4812], ["Si", 0.1667, 1.0, 0.4812], ["Si", 0.3333, 0.3333, 0.4812], ["Si", 0.5, 0.6667, 0.4812], ["Si", 0.5, 0.1667, 0.4812], ["Si", 0.6667, 0.5, 0.4812], ["Si", 0.8333, 0.8333, 0.4812], ["Si", 0.6667, 1.0, 0.4812], ["Si", 0.8333, 0.3333, 0.4812], ["Si", 0.0, 0.6667, 0.4812], ["Si", 0.0, 0.1667, 0.4812], ["C", 0.1667, 0.6667, 0.4676], ["C", 0.3333, 0.0, 0.4676], ["C", 0.1667, 0.1667, 0.4676], ["C", 0.3333, 0.5, 0.4676], ["C", 0.5, 0.8333, 0.4676], ["C", 0.5, 0.3333, 0.4676], ["C", 0.6667, 0.6667, 0.4676], ["C", 0.8333, 0.0, 0.4676], ["C", 0.6667, 0.1667, 0.4676], ["C", 0.8333, 0.5, 0.4676], ["C", 0.0, 0.8333, 0.4676], ["C", 0.0, 0.3333, 0.4676], ["Si", 0.1667, 0.6667, 0.427], ["Si", 0.3333, 0.0, 0.427], ["Si", 0.1667, 0.1667, 0.427], ["Si", 0.3333, 0.5, 0.427], ["Si", 0.5, 0.8333, 0.427], ["Si", 0.5, 0.3333, 0.427], ["Si", 0.6667, 0.6667, 0.427], ["Si", 0.8333, 0.0, 0.427], ["Si", 0.6667, 0.1667, 0.427], ["Si", 0.8333, 0.5, 0.427], ["Si", 0.0, 0.8333, 0.427], ["Si", 0.0, 0.3333, 0.427], ["C", 1.0, 0.5, 0.4136], ["C", 0.1667, 0.8333, 0.4136], ["C", 0.0, 0.0, 0.4136], ["C", 0.1667, 0.3333, 0.4136], ["C", 0.3333, 0.6667, 0.4136], ["C", 0.3333, 0.1667, 0.4136], ["C", 0.5, 0.5, 0.4136], ["C", 0.6667, 0.8333, 0.4136], ["C", 0.5, 1.0, 0.4136], ["C", 0.6667, 0.3333, 0.4136], ["C", 0.8333, 0.6667, 0.4136], ["C", 0.8333, 0.1667, 0.4136], ["Si", 1.0, 0.5, 0.3729], ["Si", 0.1667, 0.8333, 0.3729], ["Si", 0.0, 0.0, 0.3729], ["Si", 0.1667, 0.3333, 0.3729], ["Si", 0.3333, 0.6667, 0.3729], ["Si", 0.3333, 0.1667, 0.3729], ["Si", 0.5, 0.5, 0.3729], ["Si", 0.6667, 0.8333, 0.3729], ["Si", 0.5, 1.0, 0.3729], ["Si", 0.6667, 0.3333, 0.3729], ["Si", 0.8333, 0.6667, 0.3729], ["Si", 0.8333, 0.1667, 0.3729], ["C", 0.1667, 0.6667, 0.3593], ["C", 0.3333, 0.0, 0.3593], ["C", 0.1667, 0.1667, 0.3593], ["C", 0.3333, 0.5, 0.3593], ["C", 0.5, 0.8333, 0.3593], ["C", 0.5, 0.3333, 0.3593], ["C", 0.6667, 0.6667, 0.3593], ["C", 0.8333, 0.0, 0.3593], ["C", 0.6667, 0.1667, 0.3593], ["C", 0.8333, 0.5, 0.3593], ["C", 0.0, 0.8333, 0.3593], ["C", 0.0, 0.3333, 0.3593], ["H", 0.1667, 0.6667, 0.3363], ["H", 0.3333, 0.0, 0.3363], ["H", 0.1667, 0.1667, 0.3363], ["H", 0.3333, 0.5, 0.3363], ["H", 0.5, 0.8333, 0.3363], ["H", 0.5, 0.3333, 0.3363], ["H", 0.6667, 0.6667, 0.3363], ["H", 0.8333, 0.0, 0.3363], ["H", 0.6667, 0.1667, 0.3363], ["H", 0.8333, 0.5, 0.3363], ["H", 0.0, 0.8333, 0.3363], ["H", 0.0, 0.3333, 0.3363], ["Si", 0.9964, 0.4969, 0.9975], ["Si", 0.1606, 0.8358, 0.0007], ["Si", 0.0015, 0.0111, 0.0003], ["Si", 0.1695, 0.3356, 0.0018], ["Si", 0.3327, 0.679, 0.9988], ["Si", 0.328, 0.1633, 0.0005], ["Si", 0.5002, 0.505, 0.0009], ["Si", 0.6657, 0.8333, 0.0009], ["Si", 0.5009, 0.0059, 0.9997], ["Si", 0.6643, 0.3348, 0.0017], ["Si", 0.8296, 0.6697, 0.0007], ["Si", 0.8303, 0.169, 0.0001], ["C", 0.1612, 0.6669, 0.012], ["C", 0.3314, 0.9997, 0.0138], ["C", 0.1687, 0.1699, 0.015], ["C", 0.3336, 0.509, 0.0126], ["C", 0.5003, 0.8388, 0.0129], ["C", 0.4952, 0.3335, 0.013], ["C", 0.6651, 0.6682, 0.0154], ["C", 0.8313, 0.0027, 0.0129], ["C", 0.6652, 0.1685, 0.0147], ["C", 0.8338, 0.5027, 0.0128], ["C", 0.9964, 0.8385, 0.0132], ["C", 0.0001, 0.3343, 0.0133], ["Si", 0.1652, 0.6659, 0.0536], ["Si", 0.3332, 0.0001, 0.0544], ["Si", 0.1673, 0.1669, 0.055], ["Si", 0.3336, 0.5024, 0.054], ["Si", 0.4999, 0.8343, 0.054], ["Si", 0.4989, 0.3331, 0.0542], ["Si", 0.6665, 0.6668, 0.055], ["Si", 0.833, 0.0006, 0.0541], ["Si", 0.6663, 0.1665, 0.0546], ["Si", 0.834, 0.5005, 0.0539], ["Si", 0.9992, 0.8343, 0.0542], ["Si", 0.9998, 0.3337, 0.054], ["C", 0.1667, 0.5, 0.0676], ["C", 0.3333, 0.8333, 0.0676], ["C", 0.1667, 1.0, 0.0676], ["C", 0.3333, 0.3333, 0.0676], ["C", 0.5, 0.6667, 0.0676], ["C", 0.5, 0.1667, 0.0676], ["C", 0.6667, 0.5, 0.0676], ["C", 0.8333, 0.8333, 0.0676], ["C", 0.6667, 1.0, 0.0676], ["C", 0.8333, 0.3333, 0.0676], ["C", 0.0, 0.6667, 0.0676], ["C", 0.0, 0.1667, 0.0676], ["Si", 0.1667, 0.5, 0.1083], ["Si", 0.3333, 0.8333, 0.1083], ["Si", 0.1667, 1.0, 0.1083], ["Si", 0.3333, 0.3333, 0.1083], ["Si", 0.5, 0.6667, 0.1083], ["Si", 0.5, 0.1667, 0.1083], ["Si", 0.6667, 0.5, 0.1083], ["Si", 0.8333, 0.8333, 0.1083], ["Si", 0.6667, 1.0, 0.1083], ["Si", 0.8333, 0.3333, 0.1083], ["Si", 0.0, 0.6667, 0.1083], ["Si", 0.0, 0.1667, 0.1083], ["C", 0.1667, 0.6667, 0.1219], ["C", 0.3333, 0.0, 0.1219], ["C", 0.1667, 0.1667, 0.1219], ["C", 0.3333, 0.5, 0.1219], ["C", 0.5, 0.8333, 0.1219], ["C", 0.5, 0.3333, 0.1219], ["C", 0.6667, 0.6667, 0.1219], ["C", 0.8333, 0.0, 0.1219], ["C", 0.6667, 0.1667, 0.1219], ["C", 0.8333, 0.5, 0.1219], ["C", 0.0, 0.8333, 0.1219], ["C", 0.0, 0.3333, 0.1219], ["Si", 0.1667, 0.6667, 0.1625], ["Si", 0.3333, 0.0, 0.1625], ["Si", 0.1667, 0.1667, 0.1625], ["Si", 0.3333, 0.5, 0.1625], ["Si", 0.5, 0.8333, 0.1625], ["Si", 0.5, 0.3333, 0.1625], ["Si", 0.6667, 0.6667, 0.1625], ["Si", 0.8333, 0.0, 0.1625], ["Si", 0.6667, 0.1667, 0.1625], ["Si", 0.8333, 0.5, 0.1625], ["Si", 0.0, 0.8333, 0.1625], ["Si", 0.0, 0.3333, 0.1625], ["C", 1.0, 0.5, 0.1759], ["C", 0.1667, 0.8333, 0.1759], ["C", 0.0, 0.0, 0.1759], ["C", 0.1667, 0.3333, 0.1759], ["C", 0.3333, 0.6667, 0.1759], ["C", 0.3333, 0.1667, 0.1759], ["C", 0.5, 0.5, 0.1759], ["C", 0.6667, 0.8333, 0.1759], ["C", 0.5, 1.0, 0.1759], ["C", 0.6667, 0.3333, 0.1759], ["C", 0.8333, 0.6667, 0.1759], ["C", 0.8333, 0.1667, 0.1759], ["Si", 1.0, 0.5, 0.2167], ["Si", 0.1667, 0.8333, 0.2167], ["Si", 0.0, 0.0, 0.2167], ["Si", 0.1667, 0.3333, 0.2167], ["Si", 0.3333, 0.6667, 0.2167], ["Si", 0.3333, 0.1667, 0.2167], ["Si", 0.5, 0.5, 0.2167], ["Si", 0.6667, 0.8333, 0.2167], ["Si", 0.5, 1.0, 0.2167], ["Si", 0.6667, 0.3333, 0.2167], ["Si", 0.8333, 0.6667, 0.2167], ["Si", 0.8333, 0.1667, 0.2167], ["C", 0.1667, 0.6667, 0.2302], ["C", 0.3333, 0.0, 0.2302], ["C", 0.1667, 0.1667, 0.2302], ["C", 0.3333, 0.5, 0.2302], ["C", 0.5, 0.8333, 0.2302], ["C", 0.5, 0.3333, 0.2302], ["C", 0.6667, 0.6667, 0.2302], ["C", 0.8333, 0.0, 0.2302], ["C", 0.6667, 0.1667, 0.2302], ["C", 0.8333, 0.5, 0.2302], ["C", 0.0, 0.8333, 0.2302], ["C", 0.0, 0.3333, 0.2302], ["H", 0.1667, 0.6667, 0.2533], ["H", 0.3333, 0.0, 0.2533], ["H", 0.1667, 0.1667, 0.2533], ["H", 0.3333, 0.5, 0.2533], ["H", 0.5, 0.8333, 0.2533], ["H", 0.5, 0.3333, 0.2533], ["H", 0.6667, 0.6667, 0.2533], ["H", 0.8333, 0.0, 0.2533], ["H", 0.6667, 0.1667, 0.2533], ["H", 0.8333, 0.5, 0.2533], ["H", 0.0, 0.8333, 0.2533], ["H", 0.0, 0.3333, 0.2533], ["Si", 0.9151, 0.841, 0.7539], ["O", 0.7638, 0.7527, 0.7713], ["Si", 0.1572, 0.1764, 0.9449], ["N", 0.0527, 0.9553, 0.7765], ["O", 0.8228, 0.8035, 0.6748], ["O", 0.5085, 0.031, 0.6256], ["Si", 0.1689, 0.1779, 0.6375], ["Si", 0.4931, 0.8675, 0.8326], ["N", 0.9583, 0.7451, 0.7293], ["N", 0.4917, 0.0154, 0.9618], ["O", 0.7792, 0.2905, 0.9156], ["N", 0.4195, 0.2618, 0.7341], ["O", 0.4299, 0.426, 0.771], ["O", 0.0247, 0.0539, 0.9662], ["O", 0.5504, 0.0736, 0.8846], ["Si", 0.6365, 0.2445, 0.8941], ["O", 0.804, 0.5363, 0.8206], ["O", 0.5135, 0.2355, 0.9171], ["Si", 0.828, 0.3432, 0.6377], ["O", 0.5314, 0.4397, 0.8299], ["N", 0.3074, 0.9052, 0.9183], ["Si", 0.9474, 0.8475, 0.7008], ["O", 0.9296, 0.5586, 0.7703], ["O", 0.3274, 0.6411, 0.6234], ["O", 0.3322, 0.7126, 0.9634], ["N", 0.6758, 0.3341, 0.8632], ["N", 0.8001, 0.3102, 0.6732], ["Si", 0.4467, 0.6175, 0.6403], ["Si", 0.0039, 0.0688, 0.7909], ["Si", 0.5003, 0.1837, 0.95], ["N", 0.3785, 0.8218, 0.8636], ["In", 0.0438, 0.3365, 0.8278], ["O", 0.1284, 0.0218, 0.9233], ["N", 0.316, 0.1808, 0.6236], ["Si", 0.8108, 0.3178, 0.95], ["Si", 0.425, 0.1192, 0.7157], ["O", 0.5051, 0.0149, 0.8197], ["O", 0.0439, 0.3184, 0.6772], ["Si", 0.7161, 0.8637, 0.6651], ["O", 0.1284, 0.2354, 0.7993], ["N", 0.3633, 0.537, 0.6732], ["O", 0.2216, 0.234, 0.6712], ["In", 0.3251, 0.3014, 0.8218], ["Si", 0.9471, 0.5835, 0.7356], ["O", 0.2097, 0.771, 0.793], ["N", 0.1696, 0.8562, 0.629], ["O", 0.6604, 0.9156, 0.8424], ["O", 0.8952, 0.9695, 0.8766], ["N", 0.6167, 0.786, 0.6336], ["O", 0.8698, 0.709, 0.6258], ["N", 0.6595, 0.3171, 0.965], ["O", 0.8502, 0.3292, 0.8047], ["N", 0.1565, 0.2687, 0.9153], ["In", 0.6845, 0.1908, 0.8333], ["O", 0.1501, 0.3089, 0.6231], ["O", 0.3278, 0.8117, 0.672], ["N", 0.7652, 0.0377, 0.671], ["O", 0.6612, 0.8112, 0.9659], ["Si", 0.4819, 0.3004, 0.7697], ["N", 0.1998, 0.2947, 0.8576], ["O", 0.6606, 0.6632, 0.9189], ["In", 0.4789, 0.2654, 0.6517], ["O", 0.9713, 0.4861, 0.6252], ["Si", 0.4095, 0.8578, 0.9407], ["Si", 0.8112, 0.45, 0.7925], ["O", 0.5199, 0.5251, 0.9659], ["O", 0.9214, 0.9989, 0.8214], ["O", 0.5206, 0.5653, 0.7228], ["Si", 0.8735, 0.2051, 0.6852], ["O", 0.3495, 0.9848, 0.7371], ["Si", 0.2137, 0.5424, 0.7365], ["N", 0.9741, 0.4679, 0.9601], ["O", 0.581, 0.7899, 0.6885], ["N", 0.258, 0.5435, 0.8969], ["N", 0.0171, 0.0109, 0.6287], ["O", 0.3631, 0.684, 0.7251], ["N", 0.3208, 0.1466, 0.961], ["O", 0.3785, 0.1757, 0.7929], ["O", 0.8628, 0.1764, 0.8502], ["O", 0.6821, 0.3445, 0.6238], ["O", 0.4417, 0.4323, 0.8938], ["Si", 0.8322, 0.0069, 0.8487], ["O", 0.8693, 0.1869, 0.72], ["Si", 0.7025, 0.3477, 0.6975], ["Si", 0.2704, 0.3896, 0.8894], ["O", 0.7141, 0.5967, 0.8701], ["Si", 0.3991, 0.7101, 0.8873], ["In", 0.2477, 0.9572, 0.7755], ["O", 0.6092, 0.4062, 0.6813], ["Si", 0.2119, 0.3726, 0.6847], ["N", 0.0772, 0.8728, 0.6761], ["In", 0.5868, 0.7774, 0.7731], ["Si", 0.2459, 0.8997, 0.6646], ["Si", 0.2194, 0.9623, 0.9402], ["In", 0.1362, 0.4609, 0.934], ["O", 0.481, 0.8023, 0.9172], ["O", 0.2775, 0.0296, 0.8691], ["N", 0.3835, 0.0728, 0.6793], ["N", 0.4406, 0.7362, 0.8066], ["Si", 0.0122, 0.8512, 0.6409], ["O", 0.8007, 0.4591, 0.7217], ["O", 0.6491, 0.3583, 0.7778], ["Si", 0.8257, 0.0386, 0.7378], ["N", 0.9097, 0.947, 0.7251], ["O", 0.5207, 0.6816, 0.873], ["O", 0.1876, 0.3279, 0.9667], ["Si", 0.2558, 0.6522, 0.7989], ["In", 0.5397, 0.9891, 0.6686], ["Si", 0.3706, 0.9615, 0.8816], ["O", 0.832, 0.2055, 0.6235], ["O", 0.8213, 0.1812, 0.9649], ["Si", 0.6633, 0.6688, 0.9526], ["O", 0.1504, 0.8436, 0.9655], ["N", 0.2337, 0.397, 0.7225], ["Si", 0.4548, 0.6448, 0.7022], ["O", 0.2229, 0.5422, 0.771], ["O", 0.6032, 0.19, 0.7136], ["O", 0.4806, 0.4979, 0.6245], ["O", 0.1696, 0.5496, 0.8259], ["O", 0.6537, 0.9366, 0.7429], ["In", 0.116, 0.083, 0.8789], ["Si", 0.6793, 0.4755, 0.8454], ["Si", 0.3935, 0.4082, 0.7354], ["O", 0.8085, 0.6733, 0.9657], ["O", 0.0777, 0.5558, 0.7254], ["O", 0.8917, 0.0897, 0.7706], ["Si", 0.5851, 0.5913, 0.8885]]}, "structure_after_r2scan": {"lattice_angstrom": [[9.228, 5.328, 0.0], [-9.228, 5.328, 0.0], [0.0, 0.0, 46.483]], "sites_fractional": [["Si", 0.9988, 0.5, 0.5896], ["Si", 0.1744, 0.8392, 0.5916], ["Si", 0.0009, 0.0009, 0.5903], ["Si", 0.1641, 0.3297, 0.5878], ["Si", 0.3306, 0.6621, 0.5886], ["Si", 0.3315, 0.1657, 0.5877], ["Si", 0.4974, 0.4965, 0.5886], ["Si", 0.6573, 0.8242, 0.5945], ["Si", 0.5024, 0.0042, 0.591], ["Si", 0.669, 0.3347, 0.5876], ["Si", 0.8405, 0.6734, 0.5902], ["Si", 0.8331, 0.1705, 0.5888], ["C", 0.166, 0.6673, 0.5774], ["C", 0.3366, 0.0008, 0.5758], ["C", 0.1636, 0.1643, 0.5743], ["C", 0.3319, 0.4968, 0.5748], ["C", 0.4993, 0.8328, 0.5777], ["C", 0.5017, 0.3334, 0.5758], ["C", 0.6675, 0.6664, 0.5778], ["C", 0.8283, 0.9965, 0.5795], ["C", 0.6671, 0.1676, 0.575], ["C", 0.8347, 0.504, 0.576], ["C", 0.0049, 0.8369, 0.5761], ["C", 0.0008, 0.3352, 0.5752], ["Si", 0.1662, 0.6669, 0.536], ["Si", 0.3336, 0.9994, 0.5356], ["Si", 0.1655, 0.1654, 0.5348], ["Si", 0.3328, 0.4991, 0.5349], ["Si", 0.5006, 0.8336, 0.5364], ["Si", 0.5005, 0.3334, 0.5351], ["Si", 0.6671, 0.6674, 0.5363], ["Si", 0.8314, 0.9983, 0.5366], ["Si", 0.6662, 0.1664, 0.5351], ["Si", 0.8337, 0.5012, 0.5354], ["Si", 0.0016, 0.8345, 0.5358], ["Si", 0.0002, 0.3339, 0.5351], ["C", 0.1667, 0.5, 0.522], ["C", 0.3333, 0.8333, 0.522], ["C", 0.1667, 1.0, 0.522], ["C", 0.3333, 0.3333, 0.522], ["C", 0.5, 0.6667, 0.522], ["C", 0.5, 0.1667, 0.522], ["C", 0.6667, 0.5, 0.522], ["C", 0.8333, 0.8333, 0.522], ["C", 0.6667, 1.0, 0.522], ["C", 0.8333, 0.3333, 0.522], ["C", 0.0, 0.6667, 0.522], ["C", 0.0, 0.1667, 0.522], ["Si", 0.1667, 0.5, 0.4812], ["Si", 0.3333, 0.8333, 0.4812], ["Si", 0.1667, 1.0, 0.4812], ["Si", 0.3333, 0.3333, 0.4812], ["Si", 0.5, 0.6667, 0.4812], ["Si", 0.5, 0.1667, 0.4812], ["Si", 0.6667, 0.5, 0.4812], ["Si", 0.8333, 0.8333, 0.4812], ["Si", 0.6667, 1.0, 0.4812], ["Si", 0.8333, 0.3333, 0.4812], ["Si", 0.0, 0.6667, 0.4812], ["Si", 0.0, 0.1667, 0.4812], ["C", 0.1667, 0.6667, 0.4676], ["C", 0.3333, 0.0, 0.4676], ["C", 0.1667, 0.1667, 0.4676], ["C", 0.3333, 0.5, 0.4676], ["C", 0.5, 0.8333, 0.4676], ["C", 0.5, 0.3333, 0.4676], ["C", 0.6667, 0.6667, 0.4676], ["C", 0.8333, 0.0, 0.4676], ["C", 0.6667, 0.1667, 0.4676], ["C", 0.8333, 0.5, 0.4676], ["C", 0.0, 0.8333, 0.4676], ["C", 0.0, 0.3333, 0.4676], ["Si", 0.1667, 0.6667, 0.427], ["Si", 0.3333, 0.0, 0.427], ["Si", 0.1667, 0.1667, 0.427], ["Si", 0.3333, 0.5, 0.427], ["Si", 0.5, 0.8333, 0.427], ["Si", 0.5, 0.3333, 0.427], ["Si", 0.6667, 0.6667, 0.427], ["Si", 0.8333, 0.0, 0.427], ["Si", 0.6667, 0.1667, 0.427], ["Si", 0.8333, 0.5, 0.427], ["Si", 0.0, 0.8333, 0.427], ["Si", 0.0, 0.3333, 0.427], ["C", 1.0, 0.5, 0.4136], ["C", 0.1667, 0.8333, 0.4136], ["C", 0.0, 0.0, 0.4136], ["C", 0.1667, 0.3333, 0.4136], ["C", 0.3333, 0.6667, 0.4136], ["C", 0.3333, 0.1667, 0.4136], ["C", 0.5, 0.5, 0.4136], ["C", 0.6667, 0.8333, 0.4136], ["C", 0.5, 1.0, 0.4136], ["C", 0.6667, 0.3333, 0.4136], ["C", 0.8333, 0.6667, 0.4136], ["C", 0.8333, 0.1667, 0.4136], ["Si", 1.0, 0.5, 0.3729], ["Si", 0.1667, 0.8333, 0.3729], ["Si", 0.0, 0.0, 0.3729], ["Si", 0.1667, 0.3333, 0.3729], ["Si", 0.3333, 0.6667, 0.3729], ["Si", 0.3333, 0.1667, 0.3729], ["Si", 0.5, 0.5, 0.3729], ["Si", 0.6667, 0.8333, 0.3729], ["Si", 0.5, 1.0, 0.3729], ["Si", 0.6667, 0.3333, 0.3729], ["Si", 0.8333, 0.6667, 0.3729], ["Si", 0.8333, 0.1667, 0.3729], ["C", 0.1667, 0.6667, 0.3593], ["C", 0.3333, 0.0, 0.3593], ["C", 0.1667, 0.1667, 0.3593], ["C", 0.3333, 0.5, 0.3593], ["C", 0.5, 0.8333, 0.3593], ["C", 0.5, 0.3333, 0.3593], ["C", 0.6667, 0.6667, 0.3593], ["C", 0.8333, 0.0, 0.3593], ["C", 0.6667, 0.1667, 0.3593], ["C", 0.8333, 0.5, 0.3593], ["C", 0.0, 0.8333, 0.3593], ["C", 0.0, 0.3333, 0.3593], ["H", 0.1667, 0.6667, 0.3363], ["H", 0.3333, 0.0, 0.3363], ["H", 0.1667, 0.1667, 0.3363], ["H", 0.3333, 0.5, 0.3363], ["H", 0.5, 0.8333, 0.3363], ["H", 0.5, 0.3333, 0.3363], ["H", 0.6667, 0.6667, 0.3363], ["H", 0.8333, 0.0, 0.3363], ["H", 0.6667, 0.1667, 0.3363], ["H", 0.8333, 0.5, 0.3363], ["H", 0.0, 0.8333, 0.3363], ["H", 0.0, 0.3333, 0.3363], ["Si", 0.9973, 0.4934, 0.9969], ["Si", 0.1614, 0.8323, 0.0006], ["Si", 0.0019, 0.0072, 0.0], ["Si", 0.1699, 0.3314, 0.0015], ["Si", 0.3333, 0.6748, 0.9988], ["Si", 0.3292, 0.16, 0.0003], ["Si", 0.5007, 0.5025, 0.0005], ["Si", 0.6669, 0.8306, 0.0005], ["Si", 0.5018, 0.0017, 0.9996], ["Si", 0.6653, 0.332, 0.001], ["Si", 0.8307, 0.6669, 0.0005], ["Si", 0.8312, 0.1659, 0.0], ["C", 0.1621, 0.6641, 0.0119], ["C", 0.3322, 0.9968, 0.0137], ["C", 0.1691, 0.1663, 0.0149], ["C", 0.3336, 0.5053, 0.0124], ["C", 0.5014, 0.8352, 0.0128], ["C", 0.4962, 0.3314, 0.0127], ["C", 0.6658, 0.6657, 0.0152], ["C", 0.832, 0.9999, 0.0128], ["C", 0.6659, 0.166, 0.0145], ["C", 0.8344, 0.5001, 0.0124], ["C", 0.9974, 0.8356, 0.0131], ["C", 0.0012, 0.3316, 0.0131], ["Si", 0.1651, 0.6652, 0.0535], ["Si", 0.3332, 0.9996, 0.0542], ["Si", 0.1673, 0.1663, 0.0548], ["Si", 0.3335, 0.5018, 0.0538], ["Si", 0.5002, 0.8338, 0.0539], ["Si", 0.499, 0.3327, 0.054], ["Si", 0.6665, 0.6665, 0.0548], ["Si", 0.833, 1.0, 0.0539], ["Si", 0.6663, 0.1659, 0.0545], ["Si", 0.8341, 0.5, 0.0537], ["Si", 0.9992, 0.8339, 0.054], ["Si", 0.0, 0.3332, 0.0539], ["C", 0.1667, 0.5, 0.0676], ["C", 0.3333, 0.8333, 0.0676], ["C", 0.1667, 1.0, 0.0676], ["C", 0.3333, 0.3333, 0.0676], ["C", 0.5, 0.6667, 0.0676], ["C", 0.5, 0.1667, 0.0676], ["C", 0.6667, 0.5, 0.0676], ["C", 0.8333, 0.8333, 0.0676], ["C", 0.6667, 1.0, 0.0676], ["C", 0.8333, 0.3333, 0.0676], ["C", 0.0, 0.6667, 0.0676], ["C", 0.0, 0.1667, 0.0676], ["Si", 0.1667, 0.5, 0.1083], ["Si", 0.3333, 0.8333, 0.1083], ["Si", 0.1667, 1.0, 0.1083], ["Si", 0.3333, 0.3333, 0.1083], ["Si", 0.5, 0.6667, 0.1083], ["Si", 0.5, 0.1667, 0.1083], ["Si", 0.6667, 0.5, 0.1083], ["Si", 0.8333, 0.8333, 0.1083], ["Si", 0.6667, 1.0, 0.1083], ["Si", 0.8333, 0.3333, 0.1083], ["Si", 0.0, 0.6667, 0.1083], ["Si", 0.0, 0.1667, 0.1083], ["C", 0.1667, 0.6667, 0.1219], ["C", 0.3333, 0.0, 0.1219], ["C", 0.1667, 0.1667, 0.1219], ["C", 0.3333, 0.5, 0.1219], ["C", 0.5, 0.8333, 0.1219], ["C", 0.5, 0.3333, 0.1219], ["C", 0.6667, 0.6667, 0.1219], ["C", 0.8333, 0.0, 0.1219], ["C", 0.6667, 0.1667, 0.1219], ["C", 0.8333, 0.5, 0.1219], ["C", 0.0, 0.8333, 0.1219], ["C", 0.0, 0.3333, 0.1219], ["Si", 0.1667, 0.6667, 0.1625], ["Si", 0.3333, 0.0, 0.1625], ["Si", 0.1667, 0.1667, 0.1625], ["Si", 0.3333, 0.5, 0.1625], ["Si", 0.5, 0.8333, 0.1625], ["Si", 0.5, 0.3333, 0.1625], ["Si", 0.6667, 0.6667, 0.1625], ["Si", 0.8333, 0.0, 0.1625], ["Si", 0.6667, 0.1667, 0.1625], ["Si", 0.8333, 0.5, 0.1625], ["Si", 0.0, 0.8333, 0.1625], ["Si", 0.0, 0.3333, 0.1625], ["C", 1.0, 0.5, 0.1759], ["C", 0.1667, 0.8333, 0.1759], ["C", 0.0, 0.0, 0.1759], ["C", 0.1667, 0.3333, 0.1759], ["C", 0.3333, 0.6667, 0.1759], ["C", 0.3333, 0.1667, 0.1759], ["C", 0.5, 0.5, 0.1759], ["C", 0.6667, 0.8333, 0.1759], ["C", 0.5, 1.0, 0.1759], ["C", 0.6667, 0.3333, 0.1759], ["C", 0.8333, 0.6667, 0.1759], ["C", 0.8333, 0.1667, 0.1759], ["Si", 1.0, 0.5, 0.2167], ["Si", 0.1667, 0.8333, 0.2167], ["Si", 0.0, 0.0, 0.2167], ["Si", 0.1667, 0.3333, 0.2167], ["Si", 0.3333, 0.6667, 0.2167], ["Si", 0.3333, 0.1667, 0.2167], ["Si", 0.5, 0.5, 0.2167], ["Si", 0.6667, 0.8333, 0.2167], ["Si", 0.5, 1.0, 0.2167], ["Si", 0.6667, 0.3333, 0.2167], ["Si", 0.8333, 0.6667, 0.2167], ["Si", 0.8333, 0.1667, 0.2167], ["C", 0.1667, 0.6667, 0.2302], ["C", 0.3333, 0.0, 0.2302], ["C", 0.1667, 0.1667, 0.2302], ["C", 0.3333, 0.5, 0.2302], ["C", 0.5, 0.8333, 0.2302], ["C", 0.5, 0.3333, 0.2302], ["C", 0.6667, 0.6667, 0.2302], ["C", 0.8333, 0.0, 0.2302], ["C", 0.6667, 0.1667, 0.2302], ["C", 0.8333, 0.5, 0.2302], ["C", 0.0, 0.8333, 0.2302], ["C", 0.0, 0.3333, 0.2302], ["H", 0.1667, 0.6667, 0.2533], ["H", 0.3333, 0.0, 0.2533], ["H", 0.1667, 0.1667, 0.2533], ["H", 0.3333, 0.5, 0.2533], ["H", 0.5, 0.8333, 0.2533], ["H", 0.5, 0.3333, 0.2533], ["H", 0.6667, 0.6667, 0.2533], ["H", 0.8333, 0.0, 0.2533], ["H", 0.6667, 0.1667, 0.2533], ["H", 0.8333, 0.5, 0.2533], ["H", 0.0, 0.8333, 0.2533], ["H", 0.0, 0.3333, 0.2533], ["Si", 0.9216, 0.8272, 0.7539], ["O", 0.7712, 0.7381, 0.7715], ["Si", 0.1602, 0.1669, 0.9449], ["N", 0.0611, 0.9429, 0.7758], ["O", 0.8244, 0.7952, 0.6745], ["O", 0.5098, 0.0251, 0.6253], ["Si", 0.1709, 0.1734, 0.6374], ["Si", 0.4975, 0.8533, 0.8325], ["N", 0.9619, 0.7311, 0.7286], ["N", 0.4923, 0.0081, 0.9615], ["O", 0.7802, 0.2795, 0.9154], ["N", 0.4258, 0.2518, 0.7337], ["O", 0.4374, 0.4162, 0.7707], ["O", 0.0252, 0.0469, 0.9658], ["O", 0.5528, 0.0594, 0.8846], ["Si", 0.6376, 0.2304, 0.8937], ["O", 0.809, 0.5219, 0.8207], ["O", 0.5134, 0.2216, 0.9164], ["Si", 0.8303, 0.3379, 0.6377], ["O", 0.5374, 0.4289, 0.8296], ["N", 0.3094, 0.8943, 0.9181], ["Si", 0.948, 0.8336, 0.7006], ["O", 0.9343, 0.5471, 0.7703], ["O", 0.3292, 0.637, 0.6231], ["O", 0.3335, 0.7051, 0.9633], ["N", 0.6787, 0.3184, 0.8625], ["N", 0.8043, 0.302, 0.6731], ["Si", 0.4472, 0.6125, 0.6404], ["Si", 0.0128, 0.0558, 0.7907], ["Si", 0.5018, 0.1756, 0.9495], ["N", 0.3833, 0.809, 0.8636], ["In", 0.0528, 0.3213, 0.8278], ["O", 0.1307, 0.0114, 0.9231], ["N", 0.3182, 0.1782, 0.6233], ["Si", 0.8123, 0.3116, 0.9496], ["Si", 0.4269, 0.1067, 0.7154], ["O", 0.5098, 0.0009, 0.8196], ["O", 0.0462, 0.3084, 0.6774], ["Si", 0.7172, 0.8553, 0.665], ["O", 0.1388, 0.2215, 0.7994], ["N", 0.3639, 0.5296, 0.6731], ["O", 0.2256, 0.2275, 0.671], ["In", 0.3323, 0.2819, 0.8226], ["Si", 0.9501, 0.5695, 0.7357], ["O", 0.2169, 0.7569, 0.793], ["N", 0.1698, 0.8511, 0.6285], ["O", 0.6664, 0.9013, 0.8414], ["O", 0.8983, 0.9529, 0.8762], ["N", 0.6177, 0.7812, 0.6333], ["O", 0.8708, 0.705, 0.6252], ["N", 0.6601, 0.3111, 0.9643], ["O", 0.8566, 0.3157, 0.804], ["N", 0.1595, 0.258, 0.9153], ["In", 0.6919, 0.1774, 0.8324], ["O", 0.151, 0.3037, 0.6229], ["O", 0.3285, 0.801, 0.6707], ["N", 0.7661, 0.0295, 0.6702], ["O", 0.6647, 0.8088, 0.9654], ["Si", 0.4886, 0.2902, 0.7693], ["N", 0.2067, 0.281, 0.8579], ["O", 0.6664, 0.6574, 0.9186], ["In", 0.4789, 0.2541, 0.652], ["O", 0.972, 0.4812, 0.6249], ["Si", 0.4123, 0.849, 0.9407], ["Si", 0.8167, 0.4367, 0.7925], ["O", 0.5213, 0.5232, 0.9654], ["O", 0.9291, 0.9862, 0.8211], ["O", 0.5239, 0.5539, 0.7221], ["Si", 0.8753, 0.1947, 0.6852], ["O", 0.3514, 0.9718, 0.7366], ["Si", 0.2172, 0.5296, 0.7369], ["N", 0.9765, 0.4615, 0.9594], ["O", 0.5826, 0.7809, 0.6885], ["N", 0.2631, 0.5317, 0.897], ["N", 0.0194, 0.0065, 0.6284], ["O", 0.3651, 0.6727, 0.7253], ["N", 0.3224, 0.1395, 0.9605], ["O", 0.3866, 0.1639, 0.7924], ["O", 0.869, 0.1622, 0.8497], ["O", 0.6843, 0.3395, 0.624], ["O", 0.4474, 0.4213, 0.894], ["Si", 0.8374, 0.9926, 0.8483], ["O", 0.8711, 0.172, 0.7199], ["Si", 0.7047, 0.3359, 0.6975], ["Si", 0.2757, 0.3773, 0.8896], ["O", 0.7189, 0.5829, 0.8703], ["Si", 0.4039, 0.6985, 0.8874], ["In", 0.2563, 0.9438, 0.7757], ["O", 0.6128, 0.3957, 0.6811], ["Si", 0.2144, 0.3642, 0.6848], ["N", 0.0767, 0.8613, 0.6756], ["In", 0.5955, 0.7631, 0.7743], ["Si", 0.2452, 0.8885, 0.664], ["Si", 0.2221, 0.9528, 0.9399], ["In", 0.1383, 0.4491, 0.9338], ["O", 0.4834, 0.7924, 0.9173], ["O", 0.2812, 0.0168, 0.8685], ["N", 0.3835, 0.0608, 0.679], ["N", 0.4457, 0.7212, 0.8068], ["Si", 0.0125, 0.8457, 0.6405], ["O", 0.8035, 0.4448, 0.7219], ["O", 0.6555, 0.3466, 0.7773], ["Si", 0.8303, 0.0256, 0.7382], ["N", 0.9121, 0.9323, 0.7252], ["O", 0.5256, 0.67, 0.873], ["O", 0.1891, 0.3203, 0.9665], ["Si", 0.2616, 0.6373, 0.7992], ["In", 0.5404, 0.979, 0.6681], ["Si", 0.3735, 0.948, 0.8813], ["O", 0.8335, 0.2009, 0.6231], ["O", 0.8215, 0.1754, 0.9649], ["Si", 0.6659, 0.6658, 0.9523], ["O", 0.1515, 0.8368, 0.9654], ["N", 0.2385, 0.3863, 0.7224], ["Si", 0.4573, 0.6354, 0.7023], ["O", 0.2274, 0.5276, 0.7713], ["O", 0.6047, 0.1757, 0.7126], ["O", 0.4811, 0.4945, 0.6241], ["O", 0.1736, 0.5347, 0.826], ["O", 0.6592, 0.9228, 0.7442], ["In", 0.1179, 0.0684, 0.8786], ["Si", 0.6841, 0.4623, 0.8454], ["Si", 0.3985, 0.3973, 0.7353], ["O", 0.8102, 0.6693, 0.9655], ["O", 0.0806, 0.5412, 0.7255], ["O", 0.9026, 0.0796, 0.7704], ["Si", 0.5906, 0.5804, 0.8886]]}, "definitions": "The barrier for holes is the channel's valence edge less the insulator's, and that for electrons is the insulator's conduction edge less the channel's. By our own rule, the glass's valence edge passes over one filled level for every 20 anions, which in oxides usually puts it 0.2 to 0.7 eV under the highest, and with nitrogen can put it further. Its conduction edge passes over up to as many empty levels that are spread over fewer than ten atoms.", "run_times": ["r²SCAN and HSE06 on the channel's crystal (8 atoms): 8 s on 16 vCPUs (Intel Xeon).", "melt, quench and vibrations of the glass with PET-MAD, 6 runs (122 atoms): 2,942 to 3,242 s each on 4 vCPUs (AMD EPYC).", "r²SCAN relaxation of the glass in the DFT code, 5 runs (122 atoms): 268 to 362 s each on 16 vCPUs (Intel Xeon).", "levels of the glass in the DFT code, once with HSE06 and twice with dielectric-dependent PBE0, 5 runs (122 atoms): 294 to 440 s each on 16 vCPUs (Intel Xeon).", "r²SCAN relaxation of the glass in the DFT code, with no result: 646 s on 16 vCPUs (Intel Xeon).", "melt and quench of the insulator on the channel with PET-MAD, 10 runs (295 atoms): 784 to 2,052 s each on 16 vCPUs (AMD EPYC, Intel Xeon).", "r²SCAN relaxation of the stack in the DFT code, 10 runs (391 atoms): 206 to 407 s each on 16 vCPUs (Intel Xeon)."]}